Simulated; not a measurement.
{"formula": "In2NpCl8", "space_group": "C2/m", "property": "a calculation that gave no result", "of": {"calculation": "an absorption spectrum", "settings": {"gap": "HSE06", "wavelength": 589, "thickness": 500}}, "method": {"name": "an absorption spectrum, for the crystal as relaxed in r²SCAN+rVV10", "program": "dft"}, "notes": ["The remaining notes are on the crystal's structure and ground state.", "A partly filled 5f shell has several states in r²SCAN, and a calculation can end in one that is up to 0.1 eV per atom above the lowest, with another gap and another ranking of the magnetic orders.", "The ground state's moments on neptunium are the spins alone, without the orbital moments that spin–orbit coupling brings. The real moments on neptunium, and their order, may be quite different, or they may vanish.", "With moments on an open 5f shell, the gap in r²SCAN+rVV10 was typically one to two thirds of HSE06's in our tests, both without spin–orbit coupling, which may narrow them.", "r²SCAN+rVV10 can choose the wrong magnetic order, or give one to a crystal that really has none."], "caution": "The crystal's structure or ground state is in some doubt; see the notes after the results.", "structure": {"cell": {"a": 9.901, "b": 6.953, "c": 9.644, "beta": 100.24}, "sites": [["In", "4i", 0.0898, 0, 0.4079], ["Np", "2a", 0, 0, 0], ["Cl", "4i", 0.2532, 0, 1.0013], ["Cl", "4i", 0.3317, 0, 0.4548], ["Cl", "8j", 0.0369, 0.2504, 0.2169]], "relaxed_in": "r²SCAN+rVV10", "starting_structure": "a calculated one from the Alexandria database"}, "ground_state": {"method": "r²SCAN+rVV10", "program": "dft", "energy_above_hull_meV_per_atom": 155, "magnetic_order": "ferromagnetic", "kind_of_order_is_decided_in_this_method": false}, "notes_on_the_results": {"notes": ["The electrons settled in another state when the spectrum was calculated.", "The remaining notes are on the crystal's structure and ground state.", "The magnetic order is undecided, since the lowest states are too close to rank with confidence.", "The gap depends on the order: in r²SCAN+rVV10 and on the same k-points, another state, with opposed spins and no net moment, has a gap that is 0.15 eV wider."]}, "run_times": {"this_calculation": ["r²SCAN+rVV10 single point with independent-particle optics (11 atoms, 128 k-points, 1 k-point for the optics, 30 empty bands, spin-polarised): 66 s on 16 vCPUs (Intel Xeon)."]}}